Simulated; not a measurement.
{"formula": "SrMgAgIn2", "space_group": "Imm2", "property": "electric field gradients and quadrupole couplings", "method": {"name": "r²SCAN", "program": "dft", "known_error": "In our tests on 74 crystals, 83 quadrupole couplings of various elements lay typically 10% from the measured ones, and within 25% four times in five, though small ones can be far off."}, "notes": ["The gradients are for atoms at rest. Vzz is the tensor's principal value of largest size. A coupling is the size of eQVzz/h, for the isotope's tabulated quadrupole moment Q (Stone, IAEA, INDC(NDS)-0833, 2021). A site's number counts its element's sites in the structure's order.", "Spin–orbit coupling is left out, which can move the gradients at and beside In. In our tests it moved some heavy elements' by next to nothing, and Bi's in Bi₂Se₃ by over half."], "caution": "Some of these results are doubtful; see the notes after them.", "structure": {"cell": {"a": 4.519, "b": 4.654, "c": 12.53}, "sites": [["Sr", "2a", 0, 0, 0], ["Mg", "2b", 0, 0.5, 0.2428], ["Ag", "2a", 0, 0, 0.6084], ["In", "2a", 0, 0, 0.3886], ["In", "2b", 0, 0.5, 0.7373]], "relaxed_in": "r²SCAN", "starting_structure": "a calculated one from the Alexandria database"}, "values": {"sites": {"Sr": {"Vzz_1e21_V_per_m2": 3.01, "asymmetry": 0.21, "isotope": "87Sr", "quadrupole_coupling_size_MHz": 22.2, "highest_NQR_line_MHz": 3.69}, "Mg": {"Vzz_1e21_V_per_m2": -0.35, "asymmetry": 0.47, "isotope": "25Mg", "quadrupole_coupling_size_MHz": 1.7, "highest_NQR_line_MHz": 0.49}, "Ag": {"Vzz_1e21_V_per_m2": 5.53, "asymmetry": 0.38}, "In1": {"Vzz_1e21_V_per_m2": 2.74, "asymmetry": 0.64, "Vzz_axis": "along a", "isotope": "115In", "quadrupole_coupling_size_MHz": 51.1, "highest_NQR_line_MHz": 8.23}, "In2": {"Vzz_1e21_V_per_m2": -1.23, "asymmetry": 0.14, "Vzz_axis": "along c", "isotope": "115In", "quadrupole_coupling_size_MHz": 22.9, "highest_NQR_line_MHz": 3.81}}}, "ground_state": {"method": "r²SCAN", "program": "dft", "energy_above_hull_meV_per_atom": 74, "magnetic_order": "none"}, "notes_on_the_results": {"notes": ["At In1, a coarser mesh of k-points changes the gradient by 8%.", "At In2, a coarser mesh of k-points changes the gradient by 12%.", "By Löwdin's projections, In1's p orbital along the axis of Vzz holds 0.77 electrons, and the two across it 0.92 each on average; In2's p orbital along the axis of Vzz holds 0.85 electrons, and the two across it 0.89 each on average. These counts move charge from anions to cations, so they compare only between sites with like neighbours, and to about 0.03 electron. In our tests an imbalance of under 0.2 electron followed the gradient poorly.", "At Sr, Mg and Ag, a coarser mesh of k-points may change the gradient by up to a quarter, or by 0.04 × 10²¹ V/m² where it is small."]}, "run_times": {"this_property": ["r²SCAN single point with electric field gradients (5 atoms, 3,087 k-points): 17 s on 16 vCPUs (AMD EPYC).", "r²SCAN single point with electric field gradients (5 atoms, 1,536 k-points): 30 s on 4 vCPUs (AMD EPYC).", "r²SCAN single point (5 atoms, 768 k-points): 28 s on 4 vCPUs (AMD EPYC).", "Together these used 8.4 vCPU-minutes."]}}